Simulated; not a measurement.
{"formula": "TaSe2", "space_group": "R3m", "property": "magnetic ground state among collinear orders", "method": {"name": "r²SCAN+rVV10", "program": "dft", "known_error": "On metals with no moment on V to Ni or in an f shell in our tests, it told rightly whether a magnet has a net moment or is an antiferromagnet in 4 of 7, gave moments to 7 of 18 that have no magnetic order, and made weak magnets' moments several times too large."}, "notes": ["The moments are spins alone, and a site's is that within a sphere whose radius is about 0.4 of its atom's shortest bond.", "A label such as Ta2 counts that element's sites, in the structure's order."], "caution": "Some of these results are doubtful; see the notes after them.", "values": {"magnetic_order": "ferromagnetic", "kind_of_order_is_decided_in_this_method": true, "net_moment_μB_per_formula_unit": 0.35, "magnetisation_T": 0.062, "site_moments_μB": {"Ta2": 0.34}, "spin_polarisation_at_fermi_level_percent": -26, "list_of_orders": [{"order": "parallel spins", "energy_meV_per_magnetic_atom": 0}, {"order": "spins opposed in all of the Ta2–Ta2 pairs at 12.87 Å", "energy_meV_per_magnetic_atom": 3.2}]}, "structure": {"cell": {"a": 3.469, "c": 38.144}, "sites": [["Ta", "3a", 0, 0, 0], ["Ta", "3a", 0, 0, 0.1662], ["Se", "3a", 0, 0, 0.2903], ["Se", "3a", 0, 0, 0.4561], ["Se", "3a", 0, 0, 0.543], ["Se", "3a", 0, 0, 0.7097]], "relaxed_in": "r²SCAN+rVV10", "starting_structure": "a calculated one from the Materials Project"}, "ground_state": {"method": "r²SCAN+rVV10", "program": "dft", "energy_above_hull_meV_per_atom": 9}, "notes_on_the_results": {"notes": ["By their coarse meshes of k-points, the list's energies can be several meV off.", "The polarisation is averaged over about 0.1 eV, and is negative since it favours the minority spin.", "The crystal lies 9 meV per atom above another structure of this formula, a measured one (COD 2310532) in space group P6_3/mmc.", "DFT often gives a metal weak moments that the real one lacks, so this one's may not be real.", "This is the lowest state found from 12 collinear starts. The list's distances and energies, per magnetic atom, are from rougher runs with fewer k-points, on one structure close to the final one. With the two compared states relaxed and with the full k-points, the best other state lies 4.2 meV per magnetic atom higher. The atoms that count as magnetic here are half of the Ta.", "Parallel spins gain 6.3 meV per magnetic atom on leaving the crystal's symmetry, under which the electrons share a degenerate level's orbitals equally. That comes from filling some of those orbitals rather than others, together with the distortion, and mostly from the filling if the atoms hardly move.", "Its bands and formation energy have no values with spin–orbit coupling, since the further runs for that didn't find the crystal's magnetic state again.", "Their spin moments in μB with the coupling, and in brackets without it, are: Ta 0.03 to 0.18 (0.00), net 0.15 (0.00) per formula unit.", "The ground state leaves out spin–orbit coupling, which is strong on Ta, and can change or remove the moments, and with them the order and any gap."]}}